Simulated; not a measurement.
{"formula": "Co5CuGa6", "space_group": "P2/m", "property": "altermagnetism and spin splitting", "method": {"name": "r²SCAN", "program": "dft", "known_error": "Its classing of a given order agreed with a second analysis for all 137 antiferromagnets in our tests, so it is as sure as the calculated order and structure."}, "notes": ["The remaining notes are on the crystal's structure and ground state.", "r²SCAN puts the magnetic metals Cr, Fe and Co too low in energy beside many of their compounds, so one that has been made can seem unstable, most of all where that element is among its competing phases.", "r²SCAN can give a metal moments that are too large, or that the real one lacks, and can choose the wrong order."], "caution": "The crystal's structure or ground state is in some doubt; see the notes after the results.", "structure": {"cell": {"a": 4.038, "b": 5.849, "c": 6.331, "beta": 106.53}, "sites": [["Co", "1a", 0, 0, 0], ["Co", "2m", 0.3328, 0, 0.6716], ["Co", "2n", 0.3331, 0.5, 0.6738], ["Cu", "1b", 0, 0.5, 0], ["Ga", "2j", 0.5, 0.2426, 0], ["Ga", "4o", 0.1734, 0.2458, 0.3411]], "relaxed_in": "r²SCAN", "starting_structure": "a calculated one from the Alexandria database"}, "values": {"is_altermagnet": false, "largest_spin_moment_within_a_sphere_μB": 1.0}, "ground_state": {"method": "r²SCAN", "program": "dft", "energy_above_hull_meV_per_atom": 37, "magnetic_order": "antiferromagnetic", "kind_of_order_is_decided_in_this_method": false}, "notes_on_the_results": {"notes": ["In the calculated order, spins are opposed in all of the Co1–Co2 pairs at 2.78 Å and in all of the Co2–Co2 pairs at 2.87 Å. An element's sites are numbered as they come in the structure. The real crystal's pattern can be another.", "It isn't an altermagnet, since a translation takes one spin's atoms to the other's, which makes the two spins' bands the same at every k-point. None of the orders that were searched is one.", "The remaining notes are on the crystal's structure and ground state.", "The magnetic order is undecided, since the lowest states are too close to rank with confidence."]}}